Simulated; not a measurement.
{"material": "amorphous SiO₂/largely crystalline HfO₂ with an oxide layer of 75% Lu and 25% V", "family": "dipole layers between amorphous silica and largely crystalline hafnia", "design": {"dopant": "Lu", "codopant": "V", "share": 25}, "added_cations_1e14_per_cm2": {"Lu": 5.44, "V": 1.81}, "method": "Learned potentials made this structure. NEP89 quenched the two films, and PET-MAD relaxed them, and then, with every mass set to 25 u, melted the middle of the stack at 5000 K, held it at 3200 K for 4.5 ps, cooled it to 1400 K in 9 ps and then to 100 K, and relaxed it. r²SCAN at 500 eV (PAW, Γ point, dipole correction) then relaxed it for up to 12 steps, towards 0.12 eV/Å. Atoms tagged 0 stayed where the potentials put them, and those tagged 2 moved as one body. The undoped stacks' and crystalline oxides' values were calculated beforehand in the DFT code, with the same PAW files. A threshold shift is the vacuum step of a blank, which is the same stack with a layer of HfO₂, less this stack's.", "check_against_measurements": "This method missed its check: for six elements, differences between mean shifts were 0.32 V off, where 0.25 was allowed and predicting no change gives 0.44. That supports a large change's direction, and not its size. The other quantities are unchecked. No measured shift was compared for Lu. No measured shift was compared for V.", "limits": "There is no silicon channel, gate metal or fixed charge, and the layer was put at the interface by hand. The potentials have no explicit long-range electrostatics. PET-MAD's energies favour large dipoles more than r²SCAN's do, so it probably exaggerates differences between layers. The slab's free faces can set its gap. The melt's height is fixed by an assumed volume for each oxide, which the added thickness mostly repeats.", "note": "This is one small glass. Its step scatters from glass to glass by 0.6 to 1.2 V, depending on the layer, so only the mean of many is a prediction. A state's shares are as the DFT code divides it among the atoms, and another division would give other shares.", "zero_of_the_shifts": "The blank only adds HfO₂ to HfO₂, which should shift nothing, yet its vacuum step lies 0.26 ± 0.05 V from that of the stack with no layer, for an unknown cause. So the zero of these shifts is unsure by about that much, and those from the blank were mostly more negative than the measured ones. This layer's mean shift is negative from the blank and positive from the stack with no layer, so the calculation doesn't show which way it moves a threshold.", "threshold_shift_of_all_cells_V": {"mean": -0.107, "standard_error": 0.081, "cells": 127, "mean_from_the_stack_with_no_layer": 0.166}, "r2SCAN": {"vacuum_step_hafnia_less_silica_eV": -1.128, "slab_gap_eV": 2.295, "highest_filled_state_shares": {"O": 0.95, "Si": 0.0, "Hf": 0.05, "Lu": 0.0, "V": 0.0}, "lowest_empty_state_shares": {"O": 0.26, "Si": 0.0, "Hf": 0.02, "Lu": 0.02, "V": 0.69}, "threshold_shift_V": 0.244, "largest_force_left_eV_per_angstrom": 0.09, "dopants": {"Lu": {"effective_coordination_number": 5.68, "oxygen_bond_angstrom": 2.238, "share_of_its_oxygens_on_Si": 0.2, "share_of_its_oxygens_on_Hf": 0.83}, "V": {"effective_coordination_number": 4.27, "oxygen_bond_angstrom": 1.765, "share_of_its_oxygens_on_Si": 0.0, "share_of_its_oxygens_on_Hf": 0.8}}, "Si_O_Si_bridges": 44, "oxygens_on_one_Si": 8, "O_O_bonds": 0}, "structure_from_the_learned_potentials": {"cell_angstrom": [10.5, 10.5, 29.0], "elements": "O Si O O O O Si O O O Si O O Si O O Si Si Si O O Si O O O Si Si O Si O O O Si O O Si Si O O Si O Si O Si O O O O Si Si O O Si O O Si O O Si O O O O O O O Si O O O Si O O O Hf O O O O O Hf O O Hf O O Hf O O O Hf O O O Hf O O O Hf O Hf O O O O O O O O O O O Hf O O Hf Hf Hf O O Hf O O Hf Hf Hf Hf Hf Hf Hf O O O Hf Hf Hf O O O O O O Hf O O Lu O O O Lu Lu O O O V V O O O O Lu O O Lu Lu O", "tags": "0100100010110011011101001011001101001001100010000001001000010111011011111122122211121122122121122121112221121222221121222221212221111111211112121111111111111111111111", "positions_angstrom": [[7.891, 5.193, 6.314], [9.35, 1.795, 10.341], [6.822, 0.282, 8.044], [1.609, 0.13, 7.994], [1.829, 1.536, 10.28], [0.536, 1.276, 5.873], [8.693, 3.921, 6.978], [8.406, 7.182, 8.015], [2.903, 9.221, 12.153], [0.491, 7.145, 7.908], [8.938, 4.599, 10.098], [7.821, 1.761, 9.847], [2.058, 3.404, 5.364], [9.74, 7.282, 8.954], [9.696, 6.053, 10.074], [7.035, 8.862, 9.887], [4.563, 2.6, 8.253], [4.107, 9.093, 11.032], [3.316, 5.089, 11.458], [7.422, 4.594, 10.651], [5.439, 8.671, 7.747], [9.617, 9.419, 11.41], [3.94, 5.146, 5.225], [1.858, 6.798, 5.635], [3.036, 5.425, 9.886], [4.308, 0.776, 5.924], [6.177, 5.597, 10.803], [0.07, 9.059, 12.684], [6.03, 9.64, 8.898], [7.02, 7.79, 5.841], [5.426, 8.901, 12.011], [0.035, 6.351, 13.43], [7.302, 1.797, 8.31], [9.85, 8.6, 10.0], [4.41, 7.724, 5.48], [0.564, 7.515, 6.311], [6.852, 8.42, 11.442], [9.622, 7.086, 5.683], [4.414, 2.258, 5.175], [3.096, 2.255, 11.036], [9.651, 0.548, 11.329], [1.221, 1.483, 8.797], [6.127, 2.892, 8.35], [3.434, 6.524, 5.961], [4.95, 4.998, 11.672], [3.928, 3.719, 7.298], [5.436, 10.142, 5.567], [4.317, 1.161, 7.516], [8.194, 6.815, 6.435], [3.628, 3.622, 5.709], [8.135, 2.38, 7.026], [2.726, 6.225, 12.414], [0.884, 2.815, 6.293], [3.536, 6.479, 7.571], [10.125, 1.455, 8.971], [1.424, 10.497, 6.372], [8.848, 4.271, 8.539], [2.868, 0.084, 5.636], [5.616, 8.594, 6.13], [9.672, 3.323, 10.847], [0.703, 9.109, 6.054], [6.899, 6.832, 11.573], [1.74, 8.7, 18.288], [4.776, 10.126, 9.888], [10.112, 3.799, 6.205], [4.058, 2.604, 9.774], [3.966, 6.509, 9.127], [1.507, 2.741, 7.81], [5.537, 6.074, 9.369], [8.151, 9.102, 12.16], [9.283, 5.98, 14.364], [3.732, 7.858, 10.023], [1.068, 0.732, 14.958], [10.355, 0.83, 20.115], [10.152, 0.631, 22.295], [8.404, 10.015, 22.008], [3.096, 3.436, 19.771], [6.652, 9.693, 23.82], [8.403, 7.291, 21.816], [8.4, 2.042, 21.809], [10.311, 4.493, 17.482], [6.288, 6.258, 17.3], [3.644, 1.369, 12.231], [4.901, 8.546, 23.397], [8.499, 1.128, 14.54], [6.973, 9.522, 16.277], [1.401, 8.547, 23.401], [1.4, 4.769, 22.011], [8.497, 3.344, 17.278], [4.901, 10.016, 22.006], [8.401, 3.293, 23.395], [3.687, 6.569, 17.426], [8.402, 4.766, 22.009], [1.122, 5.948, 18.159], [2.95, 4.909, 18.324], [3.153, 2.0, 23.765], [3.156, 7.252, 23.773], [10.467, 3.005, 15.779], [6.652, 5.88, 22.3], [2.987, 2.308, 15.37], [8.448, 6.951, 19.804], [4.876, 8.957, 17.662], [4.899, 4.768, 22.01], [6.648, 7.252, 23.768], [6.65, 2.001, 23.763], [3.088, 6.256, 19.989], [8.615, 5.701, 18.22], [4.898, 7.293, 21.813], [1.967, 8.028, 14.953], [4.899, 2.042, 21.809], [10.148, 1.999, 23.768], [1.401, 10.017, 22.008], [3.151, 0.631, 22.294], [1.398, 7.295, 21.818], [9.932, 8.364, 19.47], [6.779, 4.413, 17.744], [8.403, 8.545, 23.399], [8.434, 2.921, 15.199], [3.15, 9.693, 23.821], [1.398, 2.044, 21.811], [4.9, 3.293, 23.395], [10.153, 9.692, 23.824], [10.149, 7.25, 23.777], [1.185, 7.26, 19.692], [10.151, 5.883, 22.303], [1.465, 2.069, 19.673], [1.4, 3.295, 23.397], [6.653, 0.63, 22.293], [3.15, 5.883, 22.302], [4.828, 2.247, 16.198], [3.189, 0.934, 20.109], [6.628, 3.303, 19.432], [6.433, 0.717, 20.12], [6.67, 10.209, 18.374], [2.863, 8.27, 16.731], [1.54, 7.603, 13.119], [6.65, 4.441, 23.823], [9.7, 5.789, 15.955], [10.394, 3.352, 19.235], [4.673, 3.779, 17.714], [6.637, 6.061, 20.157], [10.151, 4.44, 23.825], [4.822, 2.228, 19.682], [3.149, 4.441, 23.825], [10.195, 5.999, 20.299], [9.019, 9.587, 14.493], [9.606, 8.993, 16.408], [8.592, 4.53, 14.018], [6.458, 3.33, 15.833], [3.108, 0.308, 13.909], [8.114, 7.38, 16.657], [1.764, 3.665, 17.306], [3.391, 10.098, 16.062], [7.24, 8.344, 18.849], [5.238, 9.585, 15.837], [1.358, 1.952, 16.079], [8.405, 0.586, 18.193], [5.242, 1.204, 17.833], [2.629, 3.659, 11.716], [8.31, 7.321, 14.518], [10.3, 9.967, 18.16], [1.22, 1.172, 17.662], [4.915, 8.318, 14.92], [8.567, 2.214, 19.591], [5.205, 7.194, 18.98], [5.212, 0.678, 14.893]]}, "structure_after_r2SCAN": {"cell_angstrom": [10.5, 10.5, 29.0], "elements": "O Si O O O O Si O O O Si O O Si O O Si Si Si O O Si O O O Si Si O Si O O O Si O O Si Si O O Si O Si O Si O O O O Si Si O O Si O O Si O O Si O O O O O O O Si O O O Si O O O Hf O O O O O Hf O O Hf O O Hf O O O Hf O O O Hf O O O Hf O Hf O O O O O O O O O O O Hf O O Hf Hf Hf O O Hf O O Hf Hf Hf Hf Hf Hf Hf O O O Hf Hf Hf O O O O O O Hf O O Lu O O O Lu Lu O O O V V O O O O Lu O O Lu Lu O", "tags": "0100100010110011011101001011001101001001100010000001001000010111011011111122122211121122122121122121112221121222221121222221212221111111211112121111111111111111111111", "positions_angstrom": [[7.891, 5.193, 6.314], [9.369, 1.783, 10.31], [6.822, 0.282, 8.044], [1.609, 0.13, 7.994], [1.813, 1.547, 10.284], [0.536, 1.276, 5.873], [8.693, 3.921, 6.978], [8.406, 7.182, 8.015], [2.892, 9.165, 11.945], [0.491, 7.145, 7.908], [9.014, 4.586, 10.093], [7.833, 1.777, 9.842], [2.058, 3.404, 5.364], [9.74, 7.282, 8.954], [9.739, 6.056, 10.065], [7.032, 8.848, 9.867], [4.563, 2.6, 8.253], [4.143, 9.058, 10.909], [3.433, 5.001, 11.449], [7.519, 4.575, 10.678], [5.439, 8.671, 7.747], [9.631, 9.407, 11.344], [3.94, 5.146, 5.225], [1.858, 6.798, 5.635], [3.102, 5.356, 9.888], [4.308, 0.776, 5.924], [6.24, 5.526, 10.768], [0.125, 8.973, 12.545], [6.03, 9.64, 8.898], [7.02, 7.79, 5.841], [5.422, 8.919, 11.953], [0.308, 6.203, 13.077], [7.302, 1.797, 8.31], [9.839, 8.622, 9.927], [4.41, 7.724, 5.48], [0.564, 7.515, 6.311], [6.853, 8.398, 11.415], [9.622, 7.086, 5.683], [4.414, 2.258, 5.175], [3.117, 2.211, 11.023], [9.658, 0.527, 11.288], [1.221, 1.483, 8.797], [6.127, 2.892, 8.35], [3.434, 6.524, 5.961], [5.057, 4.834, 11.618], [3.928, 3.719, 7.298], [5.436, 10.142, 5.567], [4.317, 1.161, 7.516], [8.194, 6.815, 6.435], [3.628, 3.622, 5.709], [8.135, 2.38, 7.026], [2.988, 6.213, 12.385], [0.884, 2.815, 6.293], [3.536, 6.479, 7.571], [10.122, 1.427, 8.935], [1.424, 10.497, 6.372], [8.848, 4.271, 8.539], [2.868, 0.084, 5.636], [5.616, 8.594, 6.13], [9.765, 3.298, 10.79], [0.703, 9.109, 6.054], [6.859, 6.815, 11.539], [2.21, 8.471, 17.92], [4.768, 10.142, 9.831], [10.112, 3.799, 6.205], [4.043, 2.604, 9.756], [4.029, 6.419, 9.097], [1.507, 2.741, 7.81], [5.594, 5.967, 9.323], [8.169, 9.072, 12.107], [9.547, 5.748, 13.953], [3.842, 7.799, 9.939], [1.435, 0.567, 14.637], [10.82, 0.569, 19.68], [10.623, 0.345, 21.848], [8.876, 9.729, 21.561], [3.554, 3.191, 19.385], [7.124, 9.407, 23.372], [8.874, 7.006, 21.369], [8.871, 1.756, 21.361], [10.741, 4.254, 17.118], [6.681, 6.002, 16.948], [3.758, 1.253, 12.101], [5.372, 8.26, 22.95], [8.832, 1.008, 14.308], [7.364, 9.28, 15.835], [1.872, 8.261, 22.953], [1.872, 4.483, 21.563], [8.921, 3.086, 16.967], [5.372, 9.73, 21.558], [8.872, 3.007, 22.947], [4.123, 6.338, 17.032], [8.873, 4.481, 21.561], [1.579, 5.714, 17.707], [3.409, 4.662, 17.923], [3.624, 1.714, 23.317], [3.627, 6.966, 23.326], [10.899, 2.854, 15.411], [7.123, 5.594, 21.852], [3.415, 2.102, 15.065], [8.92, 6.716, 19.381], [5.339, 8.736, 17.32], [5.37, 4.482, 21.562], [7.119, 6.966, 23.32], [7.122, 1.715, 23.315], [3.562, 5.995, 19.574], [9.056, 5.455, 17.82], [5.369, 7.007, 21.366], [2.279, 8.084, 14.667], [5.37, 1.756, 21.361], [10.619, 1.713, 23.32], [1.872, 9.731, 21.56], [3.622, 0.345, 21.846], [1.869, 7.009, 21.371], [10.406, 8.12, 19.101], [7.227, 4.187, 17.445], [8.874, 8.259, 22.952], [8.858, 2.817, 14.849], [3.621, 9.407, 23.373], [1.869, 1.758, 21.363], [5.371, 3.007, 22.947], [10.624, 9.406, 23.376], [10.62, 6.964, 23.329], [1.642, 7.004, 19.267], [10.622, 5.597, 21.855], [1.929, 1.836, 19.244], [1.871, 3.009, 22.949], [7.124, 0.344, 21.845], [3.621, 5.597, 21.854], [5.305, 2.072, 15.783], [3.653, 0.666, 19.642], [7.067, 3.024, 19.08], [6.886, 0.428, 19.688], [7.143, 9.958, 17.962], [3.343, 8.067, 16.374], [1.703, 7.578, 12.903], [7.122, 4.155, 23.375], [9.967, 5.448, 15.531], [10.842, 3.114, 18.851], [5.109, 3.517, 17.348], [7.108, 5.77, 19.701], [10.622, 4.154, 23.377], [5.268, 1.962, 19.249], [3.62, 4.155, 23.377], [10.661, 5.733, 19.847], [9.151, 9.434, 14.328], [9.965, 8.68, 16.094], [8.901, 4.318, 13.511], [6.903, 3.19, 15.476], [3.382, 0.044, 13.722], [8.479, 7.076, 16.289], [2.199, 3.38, 16.981], [3.835, 9.975, 15.865], [7.698, 8.091, 18.441], [5.604, 9.432, 15.484], [1.78, 1.788, 15.743], [8.874, 0.317, 17.752], [5.778, 0.979, 17.36], [2.705, 3.602, 11.769], [8.563, 7.056, 14.166], [10.768, 9.702, 17.764], [1.631, 0.928, 17.281], [5.138, 8.143, 14.631], [9.036, 1.946, 19.143], [5.636, 6.962, 18.622], [5.609, 0.45, 14.495]]}, "run_times": ["melt and quench of 2 cells with the learned potential PET-MAD, 64 runs (166 atoms): 2,154 to 5,784 s each on 4 vCPUs (AMD EPYC, Intel Xeon).", "r²SCAN relaxation, 128 runs (166 atoms): 105 to 1,331 s each on 16 vCPUs (AMD EPYC, Intel Xeon).", "HSE06 single point, 4 runs (166 atoms): 448 to 877 s each on 16 vCPUs (AMD EPYC, Intel Xeon)."]}